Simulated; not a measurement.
{"formula": "TlMgTiCl6", "space_group": "Cc", "property": "Bader charges", "method": {"name": "r²SCAN+U+rVV10 (U = 1.4 eV on Ti), with Bader's analysis of the density", "program": "our DFT code", "known_error": "In our tests on over 100 crystals, our DFT code's and VASP's mean charges of an element differed by 0.01 e in the median, and by about 0.3 e at most, in perchlorates, where our DFT code's match a calculation with all the electrons."}, "notes": ["A Bader charge is not an oxidation state: in a salt it's usually smaller, and in an alloy it also counts how the atoms share the space.", "Our own script averages the atoms' charges, and gives any maximum of the density on a bond between two like atoms of a non-metal or metalloid to those atoms.", "The values leave out spin–orbit coupling.", "The remaining notes are on the crystal's structure and ground state.", "The crystal's structure is within 0.1 Å of space group P-31c.", "In our tests on five chlorides and bromides, the gap in r²SCAN with a U was up to 1.5 eV too narrow.", "r²SCAN+U+rVV10 can choose the wrong magnetic order, or give one to a crystal that really has none.", "A U can give moments to a compound with one d electron that really has none, as it does the metal SrVO₃, and VO₂, whose ions really pair.", "With a U, an order of the d orbitals can distort a crystal far more than it really does."], "caution": "The crystal's structure or ground state is in some doubt; see the notes after the results.", "values": {"mean_charges_e": {"Tl": 0.8, "Mg": 1.74, "Ti": 1.93, "Cl": -0.75}, "mean_basin_volumes_Å3": {"Tl": 32.8, "Mg": 5.4, "Ti": 9.6, "Cl": 31.8}}, "structure": {"cell": {"a": 6.427, "b": 11.132, "c": 13.768, "beta": 90.06}, "sites": [["Tl", "4a", 0, 0.0003, 0], ["Mg", "4a", 0.0058, 0.3348, 0.75], ["Ti", "4a", 0.0021, 0.3328, 0.25], ["Cl", "4a", 0.1266, 0.4973, 0.1463], ["Cl", "4a", 0.1844, 0.1873, 0.1491], ["Cl", "4a", 0.1941, 0.1845, 0.6484], ["Cl", "4a", 0.3124, 0.3143, 0.3512], ["Cl", "4a", 0.3183, 0.3115, 0.8538], ["Cl", "4a", 0.3745, 0.0047, 0.8513]], "relaxed_in": "r²SCAN+U+rVV10 (U = 1.4 eV on Ti)", "starting_structure": "a calculated one from the Alexandria database"}, "ground_state": {"method": "r²SCAN+U+rVV10", "program": "our DFT code", "energy_above_hull_meV_per_atom": 22, "magnetic_order": "ferromagnetic", "kind_of_order_is_decided_in_this_method": false}, "notes_on_the_results": {"notes": ["The basins leave out 3% of the cell, where the density is under 0.001 electrons per bohr³.", "The remaining notes are on the crystal's structure and ground state.", "The crystal's relaxation began in space group P-31c with 18 atoms in the primitive cell, and didn't keep that symmetry.", "The magnetic order is undecided, since the lowest states are too close to rank with confidence.", "The gap depends on the order: in r²SCAN+U+rVV10 and on the same k-points, another state, with opposed spins and no net moment, has a gap that is 0.07 eV wider."]}, "run_times": {"this_property": ["Our DFT code, r²SCAN+U+rVV10 single point with Bader charges (18 atoms, 108 k-points, spin-polarised): 91 s on 16 vCPUs (Intel Xeon)."]}}